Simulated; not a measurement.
{"formula": "LaRhIr2Al4", "space_group": "R-3m", "property": "optical response and colour of a metal", "method": {"name": "r²SCAN", "program": "dft", "known_error": "In our tests on 21 metals, its reflectance near 633 nm missed the measured one by 4 percentage points in the median, but by 19 to 28 in copper, TiN and AuAl₂, and in an earlier test by 38 in VN."}, "notes": ["The spectrum is that of independent particles, without local fields or spin–orbit coupling. The free electrons' damping isn't calculated, but taken as 0.1 eV. The transitions between bands are smeared by 0.1 eV, and their lifetimes, which would smooth peaks and dips, are left out.", "A reflectance is a flat surface's at normal incidence, and the colour is that of its mirror reflection in daylight. They and ε are means over polarisations. The film is free-standing and has that mean ε, and the sunlight is AM1.5G. The sphere is far smaller than the wavelength, and a value for a range is a mean over photon energy.", "r²SCAN misplaces the f levels of La, so the transitions from or to them are unreliable.", "The lowest plasmon is taken as the first energy at which ε₁ rises through zero with an ε₂ under 2, or under 5 if that zero is sharp. The strongest peak of energy loss can lie far higher. Over 8 eV ε₁ often grazes zero, so the plasmon can be many eV wide, and another zero could have counted. Its energy hasn't been tested against measurement."], "values": {"unscreened_plasma_energy_of_free_electrons_eV": 4.16, "least_unscreened_plasma_energy_over_polarisations_eV": 2.24, "polarisation_of_plasmon_and_onset": "across c", "lowest_plasmon_eV": 16.35, "interband_onset_eV": null, "reflectance_percent": {"450 nm": 50, "550 nm": 50, "633 nm": 48, "650 nm": 49}, "permittivity_at_633_nm": {"ε1": 1.5, "ε2": 15}, "interband_ε2": {"0.5 eV": 37, "0.75 eV": 40, "1 eV": 33, "1.25 eV": 26, "1.5 eV": 19, "2 eV": 15, "3 eV": 10, "5 eV": 5.9}, "colour_CIELAB": {"L*": 76, "a*": -2, "b*": 0, "C*": 2}, "sunlight_absorbed_by_an_opaque_piece_percent": 44, "daylight_through_a_10_nm_film_percent": 28, "width_of_hyperbolic_range_eV": 0.0, "absorption_of_a_small_sphere_in_water_um2_per_um3": {"400 to 700 nm": 18, "700 to 1350 nm": 6.4}, "mean_interband_ε2_from_800_to_2500_nm": 31}, "structure": {"cell": {"a": 4.208, "c": 27.189}, "sites": [["La", "3a", 0, 0, 0], ["Rh", "3b", 0, 0, 0.5], ["Ir", "6c", 0, 0, 0.2312], ["Al", "6c", 0, 0, 0.1338], ["Al", "6c", 0, 0, 0.4094]], "relaxed_in": "r²SCAN", "starting_structure": "a calculated one from the Alexandria database"}, "ground_state": {"method": "r²SCAN", "program": "dft", "energy_above_hull_meV_per_atom": 50, "magnetic_order": "none"}, "notes_on_the_results": {"notes": ["The free electrons' plasma energy is 4.16 eV (4.8 across c and 2.2 along c). The plasmon is given for light polarised across c, where the crystal conducts best. That polarisation's ε₁ first rises through zero at 3.24 eV, but with an ε₂ of 8.9 that is too damped to count as a plasmon. The lowest zero that is sharp, or has little loss, is the plasmon at 16.35 eV.", "For light polarised across c, the ε₂ of the transitions between bands is already over 1 at 0.3 eV, the lowest energy that is looked at, so no onset is given. A clear window, in which it stays under 1 just above the plasmon, is looked for only where the plasmon lies under 5 eV.", "At 633 nm, by axis, ε is −1.3 + 15i across c and 7.1 + 14i along c. Depending on the polarisation, it reflects 51% across c and 43% along c, a contrast of 9 points by the unrounded values.", "The absorption of a small sphere of it in water has no strong, clear peak between 0.5 and 5 eV, but rises to 55 μm² per μm³ by 5 eV. The sphere's plasmon needs ε₁ near −3.5 and a small ε₂.", "From 1.18 eV to 2.91 eV, ε₁ is negative for one polarisation and positive for another, and that is the widest of several such stretches. But to count as hyperbolic it has to be larger in size than ε₂ in both, and no such range is 0.05 eV wide. Within that stretch it comes nearest at 1.66 eV, where ε is −6.6 + 16i across c and 5.0 + 13i along c."]}, "run_times": {"this_property": ["r²SCAN single point with independent-particle optics (8 atoms, 400 k-points, 107 bands, k·p interpolation between the k-points): 45 s on 4 vCPUs (AMD EPYC)."]}}